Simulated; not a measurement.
{"formula": "Al7BN8", "space_group": "Cm", "property": "point defect", "of": {"defect": "Al vacancy", "site": ["Al", "4b", 0.3422, 0.2446, 0.1726]}, "method": {"name": "r²SCAN supercell at one k-point, searched from several starting structures in PBEsol, corrected for its size, and set against HSE06's band edges", "program": "VASP 6.6.1, with our DFT code for the band edges and the permittivity, and pydefect 0.10.1 for the correction", "known_error": "This sort of defect wasn't checked systematically, but donors' levels deeper than 0.1 eV were 0.4 eV from measured ones on average, and anion vacancies' 0.6 eV; formation energies were 0.5 eV off for Schottky and Frenkel pairs, nearly all in halides, and a like calculation of neutral oxygen vacancies was 0.8 eV off."}, "notes": ["At a charge of −1 or above, the vacancy's holes can bond the anions around it in many ways. So further starting structures brought those anions together, or moved one towards the empty site. The most promising new structures, if any, were also relaxed in r²SCAN, and count where it finds them clearly lower. A still lower one isn't ruled out.", "The remaining notes are on the crystal's structure and ground state.", "The gap in r²SCAN is typically 20 to 30% too narrow, by our tests."], "caution": "Some of these results are doubtful; see the notes after them.", "structure": {"cell": {"a": 9.765, "b": 6.091, "c": 7.182, "beta": 132.7}, "sites": [["Al", "2a", 0, 0, 0], ["Al", "2a", 0.0951, 0, 0.6771], ["Al", "2a", 0.5158, 0, 0.004], ["Al", "4b", 0.2637, 0.2519, 0.5113], ["Al", "4b", 0.3422, 0.2446, 0.1726], ["B", "2a", 0.5887, 0, 0.6741], ["N", "2a", 0.3235, 0, 0.0039], ["N", "2a", 0.4203, 0, 0.6709], ["N", "2a", 0.7938, 0, 0.9766], ["N", "2a", 0.9055, 0, 0.6749], ["N", "4b", 0.0727, 0.2707, 0.5221], ["N", "4b", 0.1504, 0.2458, 0.1743]], "relaxed_in": "r²SCAN", "starting_structure": "an ordered model of a disordered alloy, made by putting other elements into a structure from the Materials Project or the Crystallography Open Database and relaxing it with the learned potential PET-OMat"}, "values": {"stable_charges": null, "transition_levels": null, "formation_energy_with_fermi_level_at_valence_band_top_eV": null, "formation_energy_with_fermi_level_in_mid_gap_eV": null}, "ground_state": {"method": "r²SCAN", "program": "our DFT code", "energy_above_hull_meV_per_atom": 136, "magnetic_order": "none"}, "notes_on_the_results": {"notes": ["Charges from +3 to −3 were calculated, in a supercell of 96 atoms whose images lie 9.8 Å apart. There, at one mean-value k-point, away from Γ, VASP relaxed 143 defect structures with PBEsol, and then, with r²SCAN, the best at each charge that the defect held. A relaxation stops, often at its first step in the second functional, once it is predicted to gain under 4 meV more in the first or 8 meV in the second, and that gain is counted. One that runs out of steps may have up to 50 meV left. The size correction (after Kumagai and Oba) uses a static permittivity of 8.9 to 9.6 by axis. Each of three sites of Al had its own search through the charges. The numbers here are for the site Al5, on which the defect costs least in PBEsol at a charge of −3. Of the five sites that Al has, only three were calculated.", "The band edges are HSE06's, by our DFT code, 5.1 eV apart. Aligned by the mean electrostatic potential, HSE06's valence-band top lies 0.67 eV below r²SCAN's, and its conduction-band bottom 0.06 eV above r²SCAN's, whose gap is 4.35 eV with the supercell's settings. Unless it is said below, a deep level stays put while those edges move, so its depth changes by that edge's shift.", "The defect's levels aren't settled, since at a charge of −1 a run didn't finish or didn't settle.", "The study goes on without counting those runs of the defect, so none of the numbers below is settled. That leaves no calculated state at a charge of −1, though one there may be stable. It may lie far lower, so any formation energy below may be far too high, and any charge beyond those that were calculated is a guess. As the Fermi level rises through the gap, the defect's charge goes from +3 to −2, then −3. (+3/−2) isn't settled: at a charge of +1, a further electron may well be held like the one before it, but this method can't show by how much. The charge of +3 may not be stable at all, since the state at a charge of −1 may lie lower. (−2/−3) lies 3.22 eV above the valence-band top and 1.87 eV below the conduction-band bottom: its hole traps itself on a single N (one with 3 Al neighbours). That comes from the closed shell's own orbital, counted from the band edge, which avoids the self-interaction that spreads such a carrier. This level moves with that edge, so HSE06's shift is no part of its depth.", "At a charge of −3, its 4 nearest N (at first 1.85 to 1.93 Å away) move by 0.1 to 0.4 Å outwards. At a charge of +3, one N atom nearby moves 2.1 Å, into the empty site, and then has 3 N at 1.55 Å. At a charge of −2 the defect has the trapped hole. 73% of its orbital is on one N. The N's 3 bonds to Al, of 1.76 to 1.79 Å, lengthen by 0.07 Å.", "Formation energy, not settled: 5.72 eV with the Fermi level in mid-gap (1.57 eV at the valence-band top and −1.23 eV at the conduction-band bottom), under the conditions of growth that favour the defect most, with a chemical potential, counted from the element at 0 K, of −2.23 eV for Al, in equilibrium with N₂ gas at 1000 K and 1 bar and solid AlN from the Materials Project. Under the conditions that favour it least, it costs 1.73 eV more. Where the energy is below zero, the defect would form until it had moved the Fermi level. These energies put the crystal 136 meV per atom above its competing phases of other formulas, so it is taken as level with them, which narrows the chemical potentials' range or fixes them.", "At a charge of +3 the defect can capture an electron from the conduction-band bottom, which frees 2.86 eV. Its luminescence isn't settled, since its levels aren't, so these numbers are only for information. The atoms then move, by 4.7 amu^½ Å in mass-weighted distance, and give 1.36 eV to phonons, so the emission peaks at 1.50 eV. Of that relaxation, 0.17 eV is the correction for the cell's size, mostly for the ions' polarisation beyond it. The motion and its forces are only those within the cell. By the forces that set off that motion, the phonons' mean energy is 51 meV, and so the Huang–Rhys factor is 27. That makes the band 0.62 eV wide at half its height in the cold, and 0.71 eV at 300 K. The two states' parabolas cross 0.41 eV up, which is the classical barrier to capture without light. Any error in HSE06's gap passes into these energies. This capture is at the level (+3/+2), 2.23 eV above the valence-band top and 2.86 eV below the conduction-band bottom. That isn't among the levels above, since the state at a charge of +2 misses being stable by 0.38 eV where it comes nearest. In that state, with one unpaired electron and 70% of the atoms' spin on two Al and four N, one N atom nearby moves 2.2 Å, into the empty site, and then has 3 N at 1.51 to 1.55 Å.", "The levels on the other sites are only for information, and are from r²SCAN's energies, counted from HSE06's valence-band top. On Al4 it costs 0.61 eV more in mid-gap, and has (+3/+2) at 1.74 eV; (+2/−2) unsettled at 1.78 eV; (−2/−3) at 3.36 eV. On Al3 it costs 0.90 eV more in mid-gap, and has (+3/+2) at 1.71 eV; (+2/−2) unsettled at 1.78 eV; (−2/−3) at 3.32 eV. So a lower state on another site may have been missed.", "These further numbers aren't settled. States at a charge of +1 and 0 aren't counted, since this method can't put a further, loosely held hole on the same footing as the trapped first one. If they are counted, then by r²SCAN's own states, at +3, +2, +1, 0, −2 and −3, without the trapped one, the metastable (+2/+1) lies 1.53 eV above the valence-band top, (+3/0) lies 1.62 eV above the valence-band top and (0/−2) lies 2.29 eV above the valence-band top.", "At a charge of +3 it has in effect become N on Al's site beside a vacancy of N. No barrier to that change was calculated, so a plain vacancy may persist, with other levels. Only the nearest neighbours are listed, so longer bonds may be left out. An element's sites are numbered in the order in which the structure lists them."]}, "run_times": {"this_property": ["Our DFT code, r²SCAN single point (16 atoms, 4×4×4 k-mesh): 10 s on 4 vCPUs (AMD EPYC).", "Our DFT code, HSE06 single point (16 atoms, 32 k-points): 18 s on 16 vCPUs (AMD EPYC).", "Our DFT code, r²SCAN single point with band energies (16 atoms, 108 k-points, bands at 4 k-points): 11 s on 4 vCPUs (AMD EPYC).", "Our DFT code, r²SCAN DFPT Γ-point phonons, permittivity and Born charges with their ground state (16 atoms, 4×4×4 k-mesh, further k-points of its own for the field's response): 24 s on 16 vCPUs (AMD EPYC).", "pydefect, finite-size charge corrections, 187 runs: 1 to 5 s each on 4 vCPUs, summing to 8.3 min.", "Its runs, timed or not, include those on the perfect crystal, and any on an element, but not those behind its hull of competing phases."]}}